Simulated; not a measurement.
{"formula": "V7Au", "space_group": "Pm-3", "property": "electric field gradients and quadrupole couplings", "method": {"name": "r²SCAN", "program": "dft", "known_error": "In our tests on 74 crystals, 83 quadrupole couplings of various elements lay typically 10% from the measured ones, and within 25% four times in five, though small ones can be far off."}, "notes": ["The gradients are for atoms at rest. Vzz is the tensor's principal value of largest size. A coupling is the size of eQVzz/h, for the isotope's tabulated quadrupole moment Q (Stone, IAEA, INDC(NDS)-0833, 2021). A site's number counts its element's sites in the structure's order.", "Spin–orbit coupling is left out, which can move the gradients at and beside Au. In our tests it moved some heavy elements' by next to nothing, and Bi's in Bi₂Se₃ by over half."], "caution": "Some of these results are doubtful; see the notes after them.", "values": {"sites": {"V1": {"Vzz_1e21_V_per_m2": 0.0}, "V2": {"Vzz_1e21_V_per_m2": -2.87, "asymmetry": 0.8, "Vzz_axis": "along ⟨100⟩", "isotope": "51V", "quadrupole_coupling_size_MHz": 3.6, "highest_NQR_line_MHz": 0.719}, "Au": {"Vzz_1e21_V_per_m2": 0.0}}}, "structure": {"cell": {"a": 4.793}, "sites": [["V", "1a", 0, 0, 0], ["V", "6f", 0.242, 0, 0.5], ["Au", "1b", 0.5, 0.5, 0.5]], "relaxed_in": "r²SCAN", "starting_structure": "a guess, made by putting other elements into another crystal's structure, and relaxing or resizing it with learned potentials"}, "ground_state": {"method": "r²SCAN", "program": "dft", "energy_above_hull_meV_per_atom": 0, "magnetic_order": "none"}, "notes_on_the_results": {"notes": ["By Löwdin's projections, V2's d orbitals hold 4.02 electrons, and dxy + dx²−y² − (dxz + dyz)/2 − dz² is +0.03, with z along the axis of Vzz. These counts move charge from anions to cations, so they compare only between sites with like neighbours, and to about 0.03 electron. A positive imbalance makes Vzz more positive, but uneven p orbitals, which aren't counted, often outweigh it.", "Where the asymmetry is near 1, Vzz's sign and axis say little."]}, "run_times": {"this_property": ["r²SCAN single point with electric field gradients (8 atoms, 3,456 k-points): 11 s on 16 vCPUs (AMD EPYC).", "r²SCAN single point with electric field gradients (8 atoms, 13×13×13 k-mesh): 19 s on 4 vCPUs (AMD EPYC).", "r²SCAN single point (8 atoms, 864 k-points): 23 s on 4 vCPUs (AMD EPYC).", "Together these used 5.7 vCPU-minutes."]}}